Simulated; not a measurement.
{"formula": "TlYbInTe3", "space_group": "Cmcm", "property": "plasma frequency and Fermi velocity", "method": {"name": "r²SCAN+rVV10", "program": "The DFT code and BoltzTraP2 26.3.1", "known_error": "In our tests on 28 metals, its plasma frequencies missed the measured ones by 13% in the median and were mostly too high, most of all in the magnets Fe and FeSn, at 1.7 and 2.6 times the measured."}, "notes": ["BoltzTraP2 interpolated the bands from 684 irreducible k-points. The sums over the Fermi surface are at 300 K, without spin–orbit coupling. The plasma frequency is Drude's, unscreened. All electrons are taken to have one mean free path λ, which isn't calculated. Correlations that make electrons heavier are left out.", "r²SCAN+rVV10 puts ytterbium's filled 4f states too high, so the real crystal may be a semiconductor, with no Fermi surface.", "These are the figures of the magnetic order that is given, and can change much with that order.", "The remaining notes are on the crystal's structure and ground state.", "r²SCAN binds trivalent Yb too weakly, by about 0.6 eV for each Yb atom beyond its usual error, and divalent YbCl₂ by 0.4, in our tests against measurement."], "caution": "The crystal's structure or ground state is in some doubt; see the notes after the results.", "structure": {"cell": {"a": 4.506, "b": 15.149, "c": 11.757}, "sites": [["Tl", "4c", 0, 0.24, 0.25], ["Yb", "4a", 0, 0, 0], ["In", "4c", 0, 0.5352, 0.25], ["Te", "4c", 0, 0.918, 0.25], ["Te", "8f", 0, 0.3604, 0.5566]], "relaxed_in": "r²SCAN+rVV10", "starting_structure": "a calculated one from the Open Quantum Materials Database"}, "values": {"plasma_frequency_eV": 0.93, "rms_fermi_velocity_1e5_m_per_s": 1.53, "resistivity_times_mean_free_path_1e-16_ohm_m2": 152, "lowest_plasma_frequency_eV": 0.67, "highest_plasma_frequency_eV": 1.28, "resistivity_times_mean_free_path_along_best_axis_1e-16_ohm_m2": 81.1, "resistivity_times_mean_free_path_along_worst_axis_1e-16_ohm_m2": 290, "spin_polarisation_of_current_percent": 28}, "ground_state": {"method": "r²SCAN+rVV10", "program": "dft", "energy_above_hull_meV_per_atom": 54, "magnetic_order": "ferromagnetic", "kind_of_order_is_decided_in_this_method": false}, "notes_on_the_results": {"notes": ["The plasma frequency is 1.28 eV along a, 0.71 along c and 0.67 along b, with a root mean square of 0.93.", "The resistivity times λ is 81.1 × 10⁻¹⁶ Ω m² along a, 250 along c and 290 along b, with a harmonic mean of 152.", "The mean plasma frequency is 0.74 eV for the majority spin and 0.56 eV for the minority spin, which add in squares. In these sums the two spins have 0.05 and 0.42 states per eV and atom, with root-mean-square velocities of 3.88 and 0.97 × 10⁵ m/s. With one relaxation time, the current's spin polarisation is 28%, in favour of the majority spin.", "The remaining notes are on the crystal's structure and ground state.", "The magnetic order is undecided, since no order with opposed spins was tried. DFT often gives a metal weak moments that the real one lacks, so this one's may not be real.", "r²SCAN puts ytterbium's filled 4f states too high, which often closes a gap, and then makes its magnetic order unreliable. In that functional the crystal's electrons nearly fill whole bands, so the real one may well be a semiconductor.", "Spin–orbit coupling takes the ground state's density of states at the Fermi level from 0.47 to 2.07 per eV per atom. So large a change may come from a sharp peak, and is then unreliable.", "Its moment on Yb probably comes from its 4f states lying too high, since divalent Yb has none."]}, "run_times": {"this_property": ["r²SCAN+rVV10 single point with band energies, 8 runs (12 atoms, 288 k-points, spin-polarised): from 38 s (bands at 342 k-points) to 7.0 min (bands at 320 k-points) on 16 vCPUs, summing to 17 min.", "BoltzTraP2, band interpolation and Boltzmann transport, 4 runs (12 atoms, 32 bands): from 5 s (48 irreducible k-points) to 11 s (684 irreducible k-points) on 4 vCPUs (AMD EPYC), summing to 28 s.", "Together these used 4.6 vCPU-hours."]}}